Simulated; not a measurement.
{"formula": "SrMn4Sb12", "space_group": "Im-3", "property": "Bader charges", "method": {"name": "r²SCAN, with Bader's analysis of the density", "program": "our DFT code", "known_error": "In our tests on over 100 crystals, our DFT code's and VASP's mean charges of an element differed by 0.01 e in the median, and by about 0.3 e at most, in perchlorates, where our DFT code's match a calculation with all the electrons."}, "notes": ["A Bader charge is not an oxidation state: in a salt it's usually smaller, and in an alloy it also counts how the atoms share the space.", "Our own script averages the atoms' charges, and gives any maximum of the density on a bond between two like atoms of a non-metal or metalloid to those atoms.", "Electrons between the atoms, as in an electride, count as an atom's unless the density has a maximum there.", "The values leave out spin–orbit coupling.", "The remaining notes are on the crystal's structure and ground state.", "r²SCAN can give a metal moments that are too large, or that the real one lacks, and can choose the wrong order."], "caution": "The crystal's structure or ground state is in some doubt; see the notes after the results.", "values": {"mean_charges_e": {"Sr": 1.41, "Mn": 0.59, "Sb": -0.31}, "mean_basin_volumes_Å3": {"Sr": 20.7, "Mn": 14.1, "Sb": 30.8}}, "structure": {"cell": {"a": 9.632}, "sites": [["Sr", "2a", 0, 0, 0], ["Mn", "8c", 0.25, 0.25, 0.25], ["Sb", "24g", 0, 0.1504, 0.3428]], "relaxed_in": "r²SCAN", "starting_structure": "a calculated one from the Alexandria database"}, "ground_state": {"method": "r²SCAN", "program": "our DFT code", "energy_above_hull_meV_per_atom": 68, "magnetic_order": "antiferromagnetic"}, "notes_on_the_results": {"notes": ["The remaining notes are on the crystal's structure and ground state.", "In its magnetic order, a distortion strains the crystal by up to 0.4% and shifts atoms by up to 0.03 Å, which is averaged out in the structure that is given."]}, "run_times": {"this_property": ["Our DFT code, r²SCAN single point with Bader charges (34 atoms, 108 k-points, spin-polarised): 2.3 min on 16 vCPUs (AMD EPYC)."]}}